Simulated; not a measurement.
{"material": "amorphous SiO₂/largely crystalline HfO₂ with an oxide layer of 75% La and 25% Lu", "family": "dipole layers between amorphous silica and largely crystalline hafnia", "design": {"dopant": "Lu", "codopant": "La", "share": 75}, "added_cations_1e14_per_cm2": {"La": 5.44, "Lu": 1.81}, "method": "Learned potentials made this structure. NEP89 quenched the two films, and PET-MAD relaxed them, and then, with every mass set to 25 u, melted the middle of the stack at 5000 K, held it at 3200 K for 4.5 ps, cooled it to 1400 K in 9 ps and then to 100 K, and relaxed it. r²SCAN at 500 eV (PAW, Γ point, dipole correction) then relaxed it for up to 12 steps, towards 0.12 eV/Å. Atoms tagged 0 stayed where the potentials put them, and those tagged 2 moved as one body. The undoped stacks' and crystalline oxides' values were calculated beforehand in the DFT code, with the same PAW files. A threshold shift is the vacuum step of a blank, which is the same stack with a layer of HfO₂, less this stack's.", "check_against_measurements": "This method missed its check: for six elements, differences between mean shifts were 0.32 V off, where 0.25 was allowed and predicting no change gives 0.44. That supports a large change's direction, and not its size. The other quantities are unchecked. No measured shift was compared for Lu.", "limits": "There is no silicon channel, gate metal or fixed charge, and the layer was put at the interface by hand. The potentials have no explicit long-range electrostatics. PET-MAD's energies favour large dipoles more than r²SCAN's do, so it probably exaggerates differences between layers. The slab's free faces can set its gap. The melt's height is fixed by an assumed volume for each oxide, which the added thickness mostly repeats.", "note": "This is one small glass. Its step scatters from glass to glass by 0.6 to 1.2 V, depending on the layer, so only the mean of many is a prediction. A state's shares are as the DFT code divides it among the atoms, and another division would give other shares.", "zero_of_the_shifts": "The blank only adds HfO₂ to HfO₂, which should shift nothing, yet its vacuum step lies 0.26 ± 0.05 V from that of the stack with no layer, for an unknown cause. So the zero of these shifts is unsure by about that much, and those from the blank were mostly more negative than the measured ones.", "threshold_shift_of_all_cells_V": {"mean": -0.518, "standard_error": 0.065, "cells": 128, "mean_from_the_stack_with_no_layer": -0.254}, "r2SCAN": {"vacuum_step_hafnia_less_silica_eV": -1.432, "slab_gap_eV": 4.283, "highest_filled_state_shares": {"O": 0.92, "Si": 0.01, "Hf": 0.01, "Lu": 0.0, "La": 0.06}, "lowest_empty_state_shares": {"O": 0.39, "Si": 0.0, "Hf": 0.61, "Lu": 0.0, "La": 0.0}, "threshold_shift_V": -0.208, "largest_force_left_eV_per_angstrom": 0.254, "dopants": {"La": {"effective_coordination_number": 4.92, "oxygen_bond_angstrom": 2.4, "share_of_its_oxygens_on_Si": 0.48, "share_of_its_oxygens_on_Hf": 0.66}, "Lu": {"effective_coordination_number": 5.08, "oxygen_bond_angstrom": 2.17, "share_of_its_oxygens_on_Si": 0.45, "share_of_its_oxygens_on_Hf": 0.64}}, "Si_O_Si_bridges": 40, "oxygens_on_one_Si": 16, "O_O_bonds": 0}, "HSE06_on_that_structure": {"vacuum_step_hafnia_less_silica_eV": -1.537, "slab_gap_eV": 5.279}, "structure_from_the_learned_potentials": {"cell_angstrom": [10.5, 10.5, 29.0], "elements": "O O Si O Si O Si O O O O Si O Si O O Si O O O O O O Si O O O O Si O O O Si Si Si O O Si O O Si O Si O O Si Si O O Si O Si Si O Si Si O O O O O O O O O O O Si O O Si Si O O Hf Hf O O O Hf Hf O O O O Hf Hf O Hf O Hf Hf O O O O O O O Hf Hf O O O O O O O O O Hf Hf O O O Hf Hf O O Hf O Hf O O O O Hf O Hf Hf O Hf Hf O O O O O Hf O Hf O O O O Lu La O O La La O La O O O Lu O La O O La O O", "tags": "00001100111011010101000000110000100001011011001110101111010001100100101011122122111212212221211121221111211112211212122221222111222112221212122111111111111111111111", "positions_angstrom": [[2.664, 7.051, 7.274], [5.564, 3.476, 7.745], [6.219, 0.589, 6.775], [2.446, 10.055, 8.685], [5.348, 3.549, 14.266], [6.812, 0.037, 10.348], [6.163, 3.412, 6.245], [1.375, 8.033, 5.241], [9.147, 4.9, 14.321], [5.262, 5.717, 11.68], [10.472, 8.445, 14.596], [8.824, 4.387, 7.063], [6.08, 8.308, 11.652], [6.739, 0.639, 14.535], [7.292, 1.156, 7.887], [2.627, 4.863, 11.674], [5.41, 6.345, 5.751], [3.883, 7.178, 9.584], [6.736, 7.254, 5.442], [9.15, 9.906, 9.21], [0.376, 8.959, 7.492], [8.032, 5.595, 7.743], [9.531, 3.603, 8.303], [0.558, 3.048, 8.325], [3.46, 4.846, 8.324], [6.916, 9.828, 6.041], [4.355, 3.828, 15.506], [4.514, 3.541, 10.238], [0.179, 8.973, 5.894], [4.008, 6.889, 5.057], [3.392, 2.081, 8.345], [5.607, 4.732, 5.427], [4.186, 4.489, 11.535], [7.649, 8.38, 6.233], [3.836, 6.4, 8.201], [9.908, 4.815, 5.922], [5.872, 1.86, 5.778], [1.006, 7.288, 14.953], [5.21, 6.528, 7.35], [0.901, 8.605, 10.246], [10.125, 2.351, 10.926], [7.77, 8.082, 7.843], [6.494, 6.761, 11.482], [9.623, 7.212, 9.276], [9.162, 8.438, 5.595], [3.307, 0.58, 7.723], [8.122, 6.828, 8.764], [8.32, 3.327, 16.373], [8.808, 1.781, 10.118], [0.934, 4.253, 5.817], [4.461, 3.473, 12.869], [4.21, 3.451, 8.609], [8.011, 0.584, 9.347], [6.467, 0.031, 13.032], [10.323, 8.757, 9.045], [5.907, 9.95, 11.595], [0.987, 2.714, 5.195], [0.35, 6.442, 16.266], [1.383, 4.032, 7.346], [1.86, 5.415, 5.183], [4.829, 0.07, 7.471], [0.884, 2.87, 9.879], [9.799, 3.775, 11.638], [2.594, 0.757, 6.268], [7.766, 3.491, 6.263], [4.311, 10.211, 11.393], [0.278, 0.039, 5.388], [2.464, 6.873, 5.654], [7.181, 6.54, 10.034], [0.528, 1.597, 7.577], [7.765, 5.697, 14.064], [1.073, 1.298, 6.047], [6.457, 4.718, 14.171], [10.006, 8.809, 18.191], [8.608, 5.229, 19.848], [2.429, 8.717, 23.522], [0.958, 8.72, 22.129], [7.524, 5.57, 17.871], [8.929, 8.728, 21.921], [2.431, 1.715, 23.522], [8.742, 8.699, 19.816], [10.066, 10.432, 20.23], [4.414, 3.426, 20.138], [1.283, 10.469, 23.943], [0.187, 0.384, 16.464], [2.43, 5.213, 23.52], [10.346, 3.467, 22.406], [4.906, 7.022, 20.265], [7.683, 5.219, 23.506], [3.728, 6.966, 23.892], [5.093, 6.968, 22.416], [3.606, 1.549, 19.751], [3.727, 10.466, 23.897], [7.385, 8.675, 18.088], [7.841, 6.681, 15.392], [10.066, 7.03, 20.247], [8.93, 1.718, 21.924], [2.997, 0.266, 14.322], [0.962, 5.216, 22.123], [5.091, 10.468, 22.419], [3.652, 5.342, 19.764], [0.332, 3.669, 16.584], [4.883, 10.409, 20.239], [2.11, 9.005, 18.046], [3.675, 8.722, 21.936], [9.963, 5.245, 18.362], [1.99, 1.943, 18.578], [10.098, 3.539, 20.316], [7.307, 1.404, 18.106], [6.205, 8.719, 22.123], [5.094, 3.467, 22.416], [0.653, 3.467, 18.587], [7.518, 6.969, 20.066], [6.207, 1.716, 22.13], [0.954, 2.544, 14.396], [10.348, 6.968, 22.405], [3.411, 8.762, 19.754], [8.98, 6.971, 23.874], [6.537, 10.466, 23.941], [7.682, 8.719, 23.508], [8.933, 5.22, 21.921], [6.145, 7.017, 18.584], [1.283, 3.468, 23.943], [8.978, 10.47, 23.884], [3.679, 1.714, 21.936], [7.513, 10.378, 20.074], [0.767, 0.065, 18.548], [2.301, 10.453, 20.056], [7.685, 1.717, 23.512], [10.345, 10.47, 22.409], [3.727, 3.463, 23.892], [6.142, 10.352, 18.527], [8.512, 1.706, 19.793], [6.207, 5.219, 22.122], [6.538, 3.471, 23.937], [1.285, 6.965, 23.937], [4.816, 8.655, 18.185], [8.978, 3.469, 23.877], [9.063, 5.176, 16.438], [3.679, 5.214, 21.936], [9.928, 2.016, 15.621], [0.961, 1.719, 22.127], [6.539, 6.97, 23.936], [8.367, 0.793, 14.842], [0.362, 1.261, 11.832], [2.988, 8.912, 10.213], [8.836, 9.095, 15.981], [2.413, 7.036, 19.893], [4.897, 5.46, 18.197], [2.064, 4.409, 15.215], [2.424, 1.445, 12.681], [4.65, 1.232, 18.044], [3.532, 9.589, 16.013], [6.063, 2.126, 14.586], [2.515, 7.626, 15.428], [1.174, 6.126, 13.794], [0.872, 7.023, 18.443], [9.925, 1.779, 18.397], [6.179, 3.378, 17.564], [2.128, 4.842, 18.555], [7.654, 6.436, 12.612], [0.422, 5.616, 11.674], [7.526, 3.512, 19.728], [6.175, 10.152, 15.71]]}, "structure_after_r2SCAN": {"cell_angstrom": [10.5, 10.5, 29.0], "elements": "O O Si O Si O Si O O O O Si O Si O O Si O O O O O O Si O O O O Si O O O Si Si Si O O Si O O Si O Si O O Si Si O O Si O Si Si O Si Si O O O O O O O O O O O Si O O Si Si O O Hf Hf O O O Hf Hf O O O O Hf Hf O Hf O Hf Hf O O O O O O O Hf Hf O O O O O O O O O Hf Hf O O O Hf Hf O O Hf O Hf O O O O Hf O Hf Hf O Hf Hf O O O O O Hf O Hf O O O O Lu La O O La La O La O O O Lu O La O O La O O", "tags": "00001100111011010101000000110000100001011011001110101111010001100100101011122122111212212221211121221111211112211212122221222111222112221212122111111111111111111111", "positions_angstrom": [[2.664, 7.051, 7.274], [5.564, 3.476, 7.745], [6.219, 0.589, 6.775], [2.446, 10.055, 8.685], [5.818, 3.82, 14.002], [6.774, 0.066, 10.247], [6.163, 3.412, 6.245], [1.375, 8.033, 5.241], [9.491, 5.653, 13.606], [5.142, 5.868, 11.606], [11.123, 8.875, 13.738], [8.824, 4.387, 7.063], [5.66, 8.485, 11.435], [7.114, 0.924, 14.249], [7.292, 1.156, 7.887], [2.692, 4.548, 11.777], [5.41, 6.345, 5.751], [3.838, 7.181, 9.581], [6.736, 7.254, 5.442], [9.14, 9.876, 9.211], [0.376, 8.959, 7.492], [8.032, 5.595, 7.743], [9.531, 3.603, 8.303], [0.558, 3.048, 8.325], [3.46, 4.846, 8.324], [6.916, 9.828, 6.041], [4.905, 4.178, 15.275], [4.587, 3.542, 10.202], [0.179, 8.973, 5.894], [4.008, 6.889, 5.057], [3.392, 2.081, 8.345], [5.607, 4.732, 5.427], [4.27, 4.502, 11.472], [7.649, 8.38, 6.233], [3.836, 6.4, 8.201], [9.908, 4.815, 5.922], [5.872, 1.86, 5.778], [1.518, 7.68, 14.338], [5.21, 6.528, 7.35], [0.917, 8.54, 10.192], [10.068, 2.314, 10.887], [7.77, 8.082, 7.843], [6.268, 6.996, 11.278], [9.559, 7.189, 9.325], [9.162, 8.438, 5.595], [3.307, 0.58, 7.723], [8.074, 6.829, 8.751], [8.775, 3.876, 15.716], [8.781, 1.776, 10.042], [0.934, 4.253, 5.817], [4.78, 3.606, 12.757], [4.21, 3.451, 8.609], [8.013, 0.57, 9.297], [6.541, 0.148, 12.893], [10.305, 8.726, 9.036], [5.826, 10.14, 11.49], [0.987, 2.714, 5.195], [0.62, 7.2, 15.694], [1.383, 4.032, 7.346], [1.86, 5.415, 5.183], [4.829, 0.07, 7.471], [0.876, 2.894, 9.885], [9.686, 3.703, 11.597], [2.594, 0.757, 6.268], [7.766, 3.491, 6.263], [4.251, 10.537, 11.316], [0.278, 0.039, 5.388], [2.464, 6.873, 5.654], [6.937, 6.633, 9.864], [0.528, 1.597, 7.577], [7.966, 6.204, 13.639], [1.073, 1.298, 6.047], [6.866, 5.017, 13.777], [10.542, 9.321, 17.637], [9.098, 5.745, 19.222], [2.912, 9.245, 22.875], [1.442, 9.248, 21.482], [8.029, 6.037, 17.339], [9.413, 9.256, 21.274], [2.914, 2.243, 22.874], [9.212, 9.216, 19.18], [10.556, 11.045, 19.569], [4.918, 3.956, 19.472], [1.766, 10.997, 23.296], [0.68, 0.728, 15.864], [2.913, 5.741, 22.872], [10.83, 3.995, 21.759], [5.411, 7.553, 19.637], [8.167, 5.747, 22.859], [4.211, 7.494, 23.245], [5.576, 7.496, 21.769], [4.1, 2.061, 19.115], [4.21, 10.994, 23.25], [7.932, 9.15, 17.466], [8.112, 7.121, 14.98], [10.556, 7.527, 19.622], [9.413, 2.246, 21.277], [3.422, 1.154, 14.114], [1.445, 5.744, 21.476], [5.574, 10.996, 21.772], [4.146, 5.886, 19.125], [0.813, 4.243, 15.923], [5.38, 10.93, 19.592], [2.627, 9.518, 17.417], [4.159, 9.25, 21.289], [10.457, 5.756, 17.734], [2.475, 2.465, 17.946], [10.623, 4.012, 19.652], [7.84, 1.944, 17.459], [6.688, 9.247, 21.476], [5.577, 3.995, 21.769], [1.169, 4.01, 17.914], [8.006, 7.49, 19.467], [6.691, 2.244, 21.482], [1.075, 2.89, 13.828], [10.832, 7.496, 21.758], [3.934, 9.289, 19.126], [9.464, 7.499, 23.227], [7.02, 10.994, 23.294], [8.166, 9.247, 22.861], [9.416, 5.748, 21.274], [6.66, 7.544, 17.956], [1.766, 3.996, 23.296], [9.462, 10.998, 23.237], [4.162, 2.242, 21.288], [8.015, 10.897, 19.393], [1.284, 0.572, 17.91], [2.795, 10.97, 19.423], [8.168, 2.245, 22.865], [10.828, 10.998, 21.762], [4.211, 3.991, 23.245], [6.661, 10.873, 17.788], [9.045, 2.204, 19.12], [6.691, 5.747, 21.475], [7.021, 3.999, 23.29], [1.769, 7.493, 23.29], [5.317, 9.156, 17.57], [9.461, 3.997, 23.23], [9.527, 5.687, 15.861], [4.162, 5.742, 21.289], [10.257, 2.424, 15.24], [1.444, 2.247, 21.48], [7.022, 7.498, 23.289], [8.751, 1.043, 14.42], [0.317, 1.167, 11.697], [2.983, 8.937, 10.264], [9.599, 9.409, 15.345], [2.921, 7.574, 19.287], [5.38, 6.024, 17.574], [2.646, 4.47, 14.458], [2.468, 1.662, 12.204], [5.163, 1.79, 17.448], [4.008, 10.053, 15.415], [6.598, 2.452, 14.256], [3.007, 8.075, 14.801], [1.653, 6.355, 13.388], [1.373, 7.527, 17.849], [10.402, 2.34, 17.585], [6.603, 3.907, 17.113], [2.609, 5.393, 17.946], [7.541, 6.997, 12.306], [0.318, 5.579, 11.615], [8.049, 4.003, 19.172], [6.545, 10.604, 15.53]]}, "run_times": ["melt and quench of 2 cells with the learned potential PET-MAD, 64 runs (164 atoms): 2,238 to 6,788 s each on 4 vCPUs (AMD EPYC, Intel Xeon).", "r²SCAN relaxation, 128 runs (164 atoms): 142 to 1,430 s each on 16 vCPUs (AMD EPYC, Intel Xeon).", "HSE06 single point, 4 runs (164 atoms): 454 to 847 s each on 16 vCPUs (AMD EPYC, Intel Xeon)."]}